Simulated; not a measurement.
{"formula": "Pt2Si", "space_group": "I4/mmm", "property": "core-level shift in X-ray photoemission", "of": {"line": "Pt 4f", "reference": "platinum, in space group 225"}, "method": {"name": "r²SCAN without spin–orbit coupling, with a core electron lifted to the Fermi level on one atom in a supercell of 24 atoms, and the valence electrons relaxed (ΔSCF). Our own script subtracts the reference crystal's result", "program": "VASP 6.6.1", "known_error": "In our tests on 43 lines of metals it missed the measured shifts by 0.3 eV on average, and Pd's and Pt's in intermetallics were about 0.6 too high."}, "notes": ["A positive shift is a higher binding energy than the reference's. The initial-state part is from the level's depth in the ground state, and the screening part is positive where the hole is screened less well than in the reference. Satellites, vibrations and surfaces are left out.", "The level's depth is from the crystal's own cell, and the screening part from two runs of the supercell with the same settings, with the hole and without. There the hole's atom is a species of its own, and the others may have softer PAW files.", "The reference was calculated at its measured structure."], "values": {"binding_energy_from_the_fermi_level_eV": 72.43, "binding_energy_shift_eV": 1.36, "initial_state_part_eV": 0.76, "screening_part_eV": 0.6, "counted_from": "the Fermi level", "reference_counted_from": "the Fermi level"}, "structure": {"cell": {"a": 3.945, "c": 5.952}, "sites": [["Pt", "4d", 0, 0.5, 0.25], ["Si", "2a", 0, 0, 0]], "relaxed_in": "r²SCAN", "starting_structure": "a measured one from the Crystallography Open Database"}, "ground_state": {"method": "r²SCAN", "program": "our DFT code", "energy_above_hull_meV_per_atom": 0, "magnetic_order": "none"}, "run_times": {"this_property": ["VASP, r²SCAN ground state with its core levels, 2 runs: 17 s (1 atom, 24×24×24 k-mesh) and 40 s (3 atoms, 17×17×17 k-mesh) on 16 vCPUs.", "VASP, r²SCAN ΔSCF core-level binding energy from a ground state and a core-hole run, 2 runs: 97 s (24 atoms, 75 k-points) and 4.8 min (27 atoms, 4×4×4 k-mesh) on 16 vCPUs (AMD EPYC).", "Together these used 2.0 vCPU-hours.", "Its runs, timed or not, include those on its reference."]}}